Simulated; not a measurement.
{"formula": "Li6Gd(BO3)3", "space_group": "P2_1/c", "property": "lattice thermal conductivity", "of": {"temperature_K": 300}, "method": {"name": "the phonons' Boltzmann equation with three-phonon, four-phonon and isotope scattering but none by spins, and wave-like tunnelling between branches, on forces from r²SCAN", "program": "The DFT code, phono3py 4.13 and FourPhonon 1.3, with our own scripts for the force constants", "known_error": "In our test of r²SCAN near 300 K on 7 crystals with such strongly damped phonons, it was typically a factor of 1.4 from the measured value, and mostly too low. None of those was a metal or a magnet, or held hydrogen."}, "notes": ["The conductivity is a mean over directions, for the perfect lattice as it is at 0 K, whether or not that survives to this temperature.", "The force constants were fitted to the forces in 70 randomly displaced supercells, with Born charges found by perturbation theory with PBEsol, on the crystal as relaxed in that.", "The forces are those of the antiferromagnetic state that was calculated, at 0 K. Heat that the spins carry is left out, and so is their scattering of phonons. That scattering would lower the lattice's part, above all where the spins are disordered. In our test at 300 K, MnF₂, MnO and MnTe, and NiO and Fe₂O₃ with a U, came out at 0.7 to 1.4 times their measured conductivities, but Cr₂O₃ at 3.4 times.", "The strongest bonds set the cubic forces' share, which says little of a loosely held atom.", "The carriers' medians are weighted by the heat that each mode carries, and that of the free path needn't be the product of the other two. These medians follow whichever modes still carry the heat, so more scattering can raise them.", "Branches are counted from the lowest at each wavevector.", "The phonons' mesh has 45 wavevectors, and a listed mode's share of the heat is that of all its equivalent wavevectors together. The modes nearest Γ also stand for the longer waves that the mesh misses, so their shares, and those of the lowest frequencies, depend on the mesh.", "Tunnelling between branches is in the conductivity, and is left out of the shares of the heat and of the medians.", "The heat capacity and the diffusivity too are the vibrations' alone.", "Wavevectors q are in the reciprocal axes of the conventional cell.", "The remaining notes are on the crystal's structure and ground state.", "The gap in r²SCAN is typically 20 to 30% too narrow, by our tests.", "r²SCAN can choose the wrong magnetic order, or give one to a crystal that really has none."], "caution": "Some of these results are doubtful; see the notes after them.", "values": {"conductivity_W_per_m_K": 1.9, "conductivity_by_axis_W_per_m_K": {"a": 1.6, "b": 2.1, "c": 1.8}, "principal_conductivities_W_per_m_K": [1.5, 2.1, 2.1], "isotopically_pure_conductivity_W_per_m_K": 1.9, "conductivity_in_100_nm_grains_W_per_m_K": 1.6, "conductivity_by_axis_within_one_100_nm_grain_W_per_m_K": {"a": 1.4, "b": 1.8, "c": 1.6}, "frequency_below_which_heat_is_carried_in_100_nm_grains_cm-1": {"50%": 56, "90%": 151}, "percent_of_heat_by_the_lowest_three_branches_in_100_nm_grains": 65, "lattice_thermal_diffusivity_mm2_per_s": 0.7, "isochoric_heat_capacity_MJ_per_m3_K": 2.71, "heat_carriers": {"median_free_path_nm": 20, "median_speed_km_per_s": 3.0, "median_lifetime_ps": 5.9, "percent_of_heat_capacity_that_carries_half_the_heat": 0.36}, "frequency_below_which_heat_is_carried_cm-1": {"50%": 53, "90%": 112}, "percent_of_heat_by_frequency_cm-1": {"0 to 25": 8, "25 to 50": 40, "50 to 75": 30, "75 to 100": 10, "100 to 125": 2, "125 to 150": 1, "150 to 175": 1, "175 to 200": 1, "200 to 225": 1, "over 225": 5}, "percent_of_heat_by_branch": {"1": 34, "2": 25, "3": 13, "4": 6, "5": 6, "6": 3, "7 to 228": 13}, "modes_that_carry_the_most_heat": [{"branch": 1, "at": "q = (0, 1/3, 0)", "equivalent_wavevectors": 2, "frequency_cm-1": 23, "speed_km_per_s": 3.3, "lifetime_ps": 38, "percent_of_heat": 8.5}, {"branch": 2, "at": "q = (0, 1/3, 0)", "equivalent_wavevectors": 2, "frequency_cm-1": 28, "speed_km_per_s": 4.0, "lifetime_ps": 23, "percent_of_heat": 7.4}, {"branch": 2, "at": "q = (0, 0, 1/5)", "equivalent_wavevectors": 2, "frequency_cm-1": 39, "speed_km_per_s": 3.6, "lifetime_ps": 16, "percent_of_heat": 7.4}, {"branch": 1, "at": "q = (0, 0, 1/5)", "equivalent_wavevectors": 2, "frequency_cm-1": 32, "speed_km_per_s": 3.2, "lifetime_ps": 20, "percent_of_heat": 7.0}, {"branch": 1, "at": "q = (0, 1/3, 1/5)", "equivalent_wavevectors": 4, "frequency_cm-1": 40, "speed_km_per_s": 3.0, "lifetime_ps": 11, "percent_of_heat": 6.2}, {"branch": 1, "at": "q = (1/3, 1/3, 0)", "equivalent_wavevectors": 4, "frequency_cm-1": 50, "speed_km_per_s": 2.3, "lifetime_ps": 8.1, "percent_of_heat": 3.9}, {"branch": 2, "at": "q = (1/3, 0, −1/5)", "equivalent_wavevectors": 2, "frequency_cm-1": 56, "speed_km_per_s": 3.4, "lifetime_ps": 6.1, "percent_of_heat": 3.6}, {"branch": 5, "at": "q = (0, 1/3, 1/5)", "equivalent_wavevectors": 4, "frequency_cm-1": 74, "speed_km_per_s": 4.9, "lifetime_ps": 2.6, "percent_of_heat": 3.6}], "heat_capacity_weighted_anharmonic_linewidth_percent_of_frequency": 5.7, "cubic_forces_at_classical_thermal_displacements_percent_of_harmonic": 15, "four_phonon_percent_of_heat_carrying_phonons_scattering": 15, "tunnelling_percent_of_conductivity": 39}, "structure": {"cell": {"a": 7.207, "b": 16.4, "c": 6.672, "beta": 105.39}, "sites": [["Li", "4e", 0.0588, 0.2042, 0.0479], ["Li", "4e", 0.0463, 0.5298, 0.1704], ["Li", "4e", 0.1933, 0.0346, 0.0556], ["Li", "4e", 0.2141, 0.7056, 0.8664], ["Li", "4e", 0.362, 0.5518, 0.9193], ["Li", "4e", 0.4288, 0.5031, 0.3243], ["Gd", "4e", 0.4194, 0.1898, 0.8477], ["B", "4e", 0.058, 0.1142, 0.6882], ["B", "4e", 0.2121, 0.6199, 0.4981], ["B", "4e", 0.4158, 0.1344, 0.3382], ["O", "4e", 0.0351, 0.5874, 0.4126], ["O", "4e", 0.0738, 0.1971, 0.726], ["O", "4e", 0.1072, 0.5772, 0.9245], ["O", "4e", 0.221, 0.0676, 0.7707], ["O", "4e", 0.2368, 0.7015, 0.5544], ["O", "4e", 0.3472, 0.1839, 0.1667], ["O", "4e", 0.3777, 0.5729, 0.538], ["O", "4e", 0.4135, 0.0521, 0.3236], ["O", "4e", 0.5035, 0.6728, 0.9733]], "relaxed_in": "r²SCAN", "starting_structure": "a measured one from the Crystallography Open Database"}, "ground_state": {"method": "r²SCAN", "program": "dft", "energy_above_hull_meV_per_atom": 6, "magnetic_order": "antiferromagnetic", "kind_of_order_is_decided_in_this_method": false}, "notes_on_the_results": {"notes": ["The direction of the lowest principal value lies 23° from a.", "The conductivity would be 13% higher without four-phonon scattering, and unchanged in the relaxation-time approximation.", "Our own correction for the longest sound waves, which phono3py's mesh samples poorly, gives 11% of the conductivity.", "The grains' walls are taken to scatter every phonon. The conductivity in grains includes 0.73 W/(m K) of tunnelling, which was calculated again with the walls' scattering added to the modes' widths. The values by axis within one grain include tunnelling.", "Tunnelling isn't calculated again for the mean values without four-phonon scattering and with one isotope of each element, but is held at 0.73 W/(m K).", "By the fitted force constants, the lowest optical mode at Γ is 59 cm⁻¹, with 66% of its kinetic energy on Gd and 25% on O; and the lowest mode of the waves that double the cell, at q = (0, 1/2, 0), is 34 cm⁻¹, with 45% of its kinetic energy on Gd, 36% on O and 10% on Li. Under 40 cm⁻¹ the fit can be off by tens of cm⁻¹, and can hide a weak instability. A mode can be low because its atoms are heavy, so these shares needn't show which atom is held most loosely.", "At 300 K its phonons are strongly damped. Heat then also shifts their frequencies, which is left out, and can change the value by a third or more.", "A separate calculation of its harmonic spectrum, by frozen waves, found no imaginary mode at its own wavevectors.", "The remaining notes are on the crystal's structure and ground state.", "The magnetic order is undecided, since the lowest states are too close to rank with confidence.", "The gap depends on the order: in r²SCAN and on the same k-points, another state, with a net moment of 3.5 μB per formula unit, has a gap that is 0.06 eV narrower."]}, "run_times": {"this_property": ["Drawing of randomly displaced supercells: 21 s on 4 vCPUs (Intel Xeon).", "r²SCAN single point, 74 runs (spin-polarised): from 22 s (228 atoms, 2 k-points) to 4.1 min (380 atoms, 2 k-points) on 16 vCPUs, summing to 2.0 h.", "PBEsol single point, 2 runs (76 atoms, spin-polarised): 37 s (60 k-points) and 45 s (20 k-points) on 16 vCPUs.", "PBEsol relaxation (76 atoms, 20 k-points, spin-polarised, 5 steps): 78 s on 16 vCPUs (Intel Xeon).", "PBEsol single point with band energies, 2 runs (76 atoms, 60 k-points, spin-polarised): 2.8 min (bands at 10 k-points) and 3.2 min (bands at 48 k-points) on 16 vCPUs (Intel Xeon).", "PBEsol DFPT permittivity and Born charges with their ground state (76 atoms, 20 k-points, further k-points of its own for the field's response, spin-polarised): 3.8 min on 16 vCPUs (Intel Xeon).", "phono3py and FourPhonon, phonon Boltzmann transport with three-phonon scattering and randomly sampled four-phonon processes, after a fit of force constants to given forces (76 atoms, 45 three-phonon q-points): 49 min on 32 vCPUs (Intel Xeon).", "Together these used 62 vCPU-hours."]}}